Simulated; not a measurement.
{"formula": "Zr6SnBi2", "space_group": "P-62m", "property": "surface energy and work function", "of": {"face": "(1 1 -2 0)", "terminations": ["Zr, with 2 Zr at 0.39 Å beneath it as cut", "2 Zr, with SnBi2 at 0.97 Å beneath it as cut"]}, "method": {"name": "r²SCAN on a slab", "program": "dft", "known_error": "In our r²SCAN tests, work functions were 0.2 eV too low on average and up to 0.7 (37 faces of 16 crystals), and five elements' mean surface energies within 21% of measurement; compounds' are untested."}, "notes": ["The surface stress is rough: in our test on one face of a metal, it went from 0.8 to 1.9 N/m with the mesh and the thickness.", "The cut breaks 18.2 Zr–Zr (3.39 to 3.41 Å), 14.6 Zr–Bi (2.96 to 3.13 Å) and 1.8 Zr–Sn (3.11 Å) bonds per nm², for the two new faces together.", "The slab's two sides differ, so its energy and stress are their means, and any pair of numbers is in the order of the terminations.", "The slab is bare and stoichiometric. A learned potential (PET-OMat) chose its cut and starting positions, from which r²SCAN relaxed it, with its middle held. A reconstruction may have been missed, and no other thickness was tried.", "The values leave out spin–orbit coupling."], "structure": {"cell": {"a": 7.765, "c": 4.088}, "sites": [["Zr", "3f", 0.4008, 0, 0], ["Zr", "3g", 0.7494, 0, 0.5], ["Sn", "1a", 0, 0, 0], ["Bi", "2d", "1/3", "2/3", 0.5]], "relaxed_in": "r²SCAN", "starting_structure": "a calculated one from the Alexandria database", "slab": {"atoms": 27, "thickness_A": 11.6, "surface_cell": {"a": 4.09, "b": 13.45, "gamma": 90.0}}}, "values": {"mean_surface_energy_J_per_m2": 1.43, "work_function_eV": [3.47, 3.32], "mean_tensile_surface_stress_averaged_over_directions_N_per_m": 0.8, "outer_atoms_move_out_from_slab_middle_A": [{"Zr": 0.01}, {"Zr": -0.3}]}, "ground_state": {"method": "r²SCAN", "program": "dft", "energy_above_hull_meV_per_atom": 9, "magnetic_order": "none"}, "run_times": {"this_property": ["The learned potential PET-OMat, first guess at the structure, which DFT may not use (9 atoms): 8 s on 4 vCPUs (AMD EPYC).", "The learned potential PET-OMat, screening and relaxations of candidate slabs, 3 runs (at most 112 atoms): from 25 s (1 face) to 3.5 min (10 faces) on 16 vCPUs, summing to 5.3 min.", "r²SCAN relaxation in a fixed cell, 3 runs (cell with vacuum): from 47 s (27 atoms, 25 k-points, 6 steps) to 62 s (27 atoms, 27 k-points, 7 steps) on 16 vCPUs (Intel Xeon), summing to 2.8 min.", "r²SCAN single point, 3 runs (cell with vacuum): from 22 s (27 atoms, 49 k-points) to 67 s (18 atoms, 98 k-points) on 16 vCPUs, summing to 2.1 min.", "r²SCAN single point, 3 runs (9 atoms): from 84 s (784 k-points) to 4.2 min (1,190 k-points) on 4 vCPUs (Intel Xeon), summing to 9.3 min.", "Together these used 3.4 vCPU-hours.", "These runs were for 3 cuts of its faces together."]}}